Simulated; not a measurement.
{"material": "amorphous Al₀.₇Ti₀.₃O₁.₄₁N₀.₁₆ on 4H-SiC", "family": "amorphous insulators on GaN and silicon carbide", "design": {"channel": "4H-SiC", "host": "Al", "guest": "Ti", "share": 0.3, "nitrogen": 0.1}, "what": "one cell of amorphous Al₀.₇Ti₀.₃O₁.₄₁N₀.₁₆", "formula": "Al33Ti14N7O67", "method": "Quenched from the melt with the learned potential PET-MAD, which also gave the vibrations, and relaxed with its cell in r²SCAN (our DFT code). The gap with vibrations is from one snapshot, so its difference from the gap at rest is noisy. A gap is at Γ. It passes over one filled level for every 20 anions, and up to as many empty ones that are spread over fewer than ten atoms. The optical permittivity is from r²SCAN in VASP.", "check_against_measurements": {"summary": "Barriers for holes were compared with 18 photoemission values from three groups, mostly of simple oxides on GaN. A change of insulator within one group's values was 0.63 eV off, against 1.03 eV for predicting no change, but among the metal oxides alone it was hardly better than predicting no change. Barriers for electrons failed the same check (1.6 eV off, no better than no change), and oxynitrides, the interface's own dipole and the other properties are unchecked.", "properties": {"barrier for holes": {"bar": "missed, with an error in a change of 0.63 eV, where 0.5 was allowed and predicting no change gives 1.03", "least_change_taken_as_resolved": "0.65 eV"}}, "failed": {"barrier for electrons": "an error in a change of 1.63 eV, against a bar of 0.50 and 1.60 for predicting no change"}}, "known_limit": "Against 12 measured cases on GaN and SiC, ten of this method's conduction edges were within about 0.8 eV, as often high as low. MgO's was about 3 eV too low, and that of an oxide of Al and Ti 1.5 eV too high. So a change in the barrier for electrons between insulators was no better than predicting none.", "caveats": ["By our own rule, a cell is partly crystallised if its cations' strongest Bragg peak is over half a perfect crystal's. Glassy ones have 0.15 to 0.4 of it, and some lie between.", "The hybrid's gaps of these glasses can miss those of real films by about 2 eV either way. Silica's is 9.9 eV against a measured 8.9 (Afanas'ev and Stesmans, 2000), and MgO's barriers on GaN are 2.3 eV for holes and 0.1 for electrons, against a measured 1.2 and 2.8 (Supardan and colleagues, 2019)."], "quench_ps": 14.1, "partly_crystallised": false, "density_g_cm3": 2.954, "optical_permittivity_zz": 3.338, "gap_ev": {"r2scan": 3.256, "hse06": 4.452, "dielectric_dependent_pbe0": 5.716, "dielectric_dependent_pbe0_with_vibrations": 5.511}, "cations": {"Al": {"anions_around": 4.273, "median_bond_angstrom": 1.794}, "Ti": {"anions_around": 5.071, "median_bond_angstrom": 1.92}}, "largest_force_left_ev_angstrom": 0.036, "structure_from_learned_potential": {"lattice_angstrom": [[11.507, 0.0, 0.0], [0.0, 11.507, 0.0], [0.0, 0.0, 11.507]], "sites_fractional": [["O", 0.3581, 0.048, 0.9584], ["Al", 0.5946, 0.0543, 0.7455], ["O", 0.1299, 0.1963, 0.2967], ["O", 0.86, 0.3216, 0.6637], ["Al", 0.4063, 0.6334, 0.3618], ["O", 0.9401, 0.4314, 0.2429], ["Al", 0.5624, 0.3712, 0.1856], ["O", 0.5824, 0.9388, 0.8576], ["O", 0.4889, 0.6931, 0.2465], ["Al", 0.2657, 0.5274, 0.1519], ["O", 0.2692, 0.982, 0.5343], ["O", 0.9812, 0.4041, 0.8319], ["N", 0.0946, 0.1491, 0.5567], ["Ti", 0.4706, 0.329, 0.4316], ["O", 0.3001, 0.3389, 0.4024], ["O", 0.4983, 0.9939, 0.6298], ["O", 0.4751, 0.6113, 0.8799], ["O", 0.4484, 0.1758, 0.5055], ["Al", 0.9558, 0.5458, 0.7922], ["Al", 0.86, 0.7226, 0.3947], ["O", 0.9009, 0.205, 0.3517], ["O", 0.4916, 0.8139, 0.0318], ["N", 0.8108, 0.4462, 0.4374], ["O", 0.2001, 0.3943, 0.1948], ["O", 0.6307, 0.1607, 0.6347], ["Al", 0.0364, 0.218, 0.4222], ["Ti", 0.4623, 0.4713, 0.9943], ["O", 0.7136, 0.9726, 0.5022], ["Al", 0.5835, 0.0714, 0.5096], ["Al", 0.2588, 0.2725, 0.2654], ["O", 0.2226, 0.7926, 0.6755], ["Al", 0.574, 0.2997, 0.6615], ["O", 0.1683, 0.706, 0.8993], ["Al", 0.1991, 0.4044, 0.4952], ["Al", 0.8356, 0.0844, 0.8621], ["O", 0.8497, 0.9525, 0.9361], ["O", 0.8398, 0.7541, 0.5435], ["Al", 0.4462, 0.9201, 0.9273], ["O", 0.6162, 0.3619, 0.5221], ["Ti", 0.0894, 0.9922, 0.5124], ["O", 0.0306, 0.3089, 0.0475], ["O", 0.7068, 0.7371, 0.9296], ["O", 0.6472, 0.8347, 0.2172], ["Ti", 0.7846, 0.5962, 0.9905], ["O", 0.3421, 0.1667, 0.1932], ["Ti", 0.313, 0.3972, 0.7574], ["O", 0.0595, 0.3741, 0.4431], ["Al", 0.322, 0.6557, 0.8871], ["O", 0.6729, 0.3722, 0.7511], ["Al", 0.2825, 0.8318, 0.5333], ["Al", 0.0602, 0.6738, 0.0057], ["O", 0.8488, 0.8609, 0.337], ["O", 0.4348, 0.3607, 0.6708], ["O", 0.2672, 0.6157, 0.2823], ["N", 0.6506, 0.4819, 0.2632], ["Al", 0.7339, 0.8756, 0.859], ["Al", 0.7897, 0.4016, 0.2777], ["O", 0.8069, 0.627, 0.1396], ["O", 0.5644, 0.0354, 0.3589], ["O", 0.9602, 0.0789, 0.1324], ["O", 0.7548, 0.0112, 0.7468], ["O", 0.181, 0.2508, 0.836], ["O", 0.718, 0.6616, 0.3674], ["Al", 0.5978, 0.2049, 0.9759], ["Ti", 0.1452, 0.6697, 0.3885], ["O", 0.0505, 0.611, 0.6959], ["N", 0.9937, 0.6331, 0.3767], ["O", 0.1042, 0.9442, 0.8772], ["Ti", 0.0323, 0.9491, 0.0226], ["Ti", 0.7146, 0.9364, 0.3208], ["O", 0.4181, 0.9623, 0.1929], ["Al", 0.7583, 0.6694, 0.6422], ["Al", 0.4986, 0.8353, 0.1851], ["Al", 0.1972, 0.8399, 0.8264], ["N", 0.1637, 0.991, 0.1171], ["O", 0.8312, 0.5512, 0.7052], ["O", 0.9427, 0.1873, 0.8442], ["O", 0.2035, 0.3531, 0.638], ["O", 0.3718, 0.7349, 0.4686], ["O", 0.7867, 0.4494, 0.9381], ["O", 0.5173, 0.1652, 0.8401], ["Al", 0.0456, 0.2847, 0.9028], ["Al", 0.373, 0.0759, 0.5937], ["O", 0.6608, 0.5771, 0.5754], ["Al", 0.5643, 0.6986, 0.9635], ["Ti", 0.6602, 0.6377, 0.2167], ["O", 0.5585, 0.1212, 0.092], ["O", 0.1464, 0.8097, 0.4586], ["O", 0.4806, 0.5103, 0.416], ["Ti", 0.8139, 0.9082, 0.6086], ["O", 0.0458, 0.0084, 0.3679], ["N", 0.2882, 0.5548, 0.7608], ["O", 0.1065, 0.5616, 0.0992], ["O", 0.7367, 0.1963, 0.9072], ["O", 0.4235, 0.4524, 0.15], ["O", 0.7475, 0.0528, 0.2265], ["O", 0.7514, 0.2908, 0.1802], ["O", 0.3198, 0.5685, 0.0148], ["Al", 0.0828, 0.064, 0.2293], ["Al", 0.3102, 0.0388, 0.1116], ["Al", 0.3595, 0.1781, 0.8635], ["Al", 0.1671, 0.2078, 0.684], ["O", 0.376, 0.3418, 0.9017], ["O", 0.9624, 0.9477, 0.6043], ["O", 0.57, 0.3494, 0.0284], ["O", 0.3082, 0.1382, 0.7166], ["N", 0.5164, 0.2692, 0.2981], ["O", 0.9365, 0.6277, 0.9221], ["O", 0.1989, 0.5595, 0.5057], ["Al", 0.6434, 0.5251, 0.4297], ["Al", 0.4988, 0.1134, 0.2339], ["O", 0.7475, 0.799, 0.7236], ["O", 0.3468, 0.8212, 0.863], ["Al", 0.0548, 0.4199, 0.1407], ["Ti", 0.8137, 0.3304, 0.8244], ["Al", 0.9595, 0.479, 0.3907], ["Ti", 0.7661, 0.4253, 0.5976], ["Ti", 0.1938, 0.6289, 0.6587], ["Ti", 0.8469, 0.1664, 0.2103], ["O", 0.6051, 0.5824, 0.0529], ["O", 0.0172, 0.8035, 0.068]]}, "structure_after_r2scan": {"lattice_angstrom": [[11.76, 0.253, 0.031], [0.253, 11.421, -0.272], [0.031, -0.272, 11.439]], "sites_fractional": [["O", 0.3544, 0.051, 0.9576], ["Al", 0.5873, 0.0554, 0.7412], ["O", 0.1358, 0.1969, 0.3072], ["O", 0.8539, 0.3104, 0.6571], ["Al", 0.4045, 0.636, 0.362], ["O", 0.9433, 0.4336, 0.2399], ["Al", 0.5479, 0.38, 0.1927], ["O", 0.5751, 0.9348, 0.8489], ["O", 0.4875, 0.7014, 0.2548], ["Al", 0.2629, 0.5288, 0.1515], ["O", 0.2668, 0.9841, 0.5384], ["O", 0.9762, 0.3884, 0.8257], ["N", 0.0933, 0.1526, 0.5659], ["Ti", 0.4681, 0.3315, 0.4344], ["O", 0.2993, 0.3437, 0.4075], ["O", 0.4989, 0.9938, 0.6202], ["O", 0.4751, 0.6048, 0.8805], ["O", 0.4459, 0.1723, 0.4944], ["Al", 0.9575, 0.5315, 0.7876], ["Al", 0.86, 0.7184, 0.3916], ["O", 0.9076, 0.2039, 0.3609], ["O", 0.4939, 0.8163, 0.03], ["N", 0.814, 0.4459, 0.432], ["O", 0.1977, 0.3991, 0.1997], ["O", 0.6226, 0.161, 0.6314], ["Al", 0.038, 0.2199, 0.4322], ["Ti", 0.4641, 0.4817, 0.0002], ["O", 0.7122, 0.9683, 0.4972], ["Al", 0.5814, 0.0688, 0.5043], ["Al", 0.2549, 0.2772, 0.2703], ["O", 0.2146, 0.8015, 0.6818], ["Al", 0.5827, 0.3077, 0.6527], ["O", 0.1706, 0.7086, 0.8966], ["Al", 0.1957, 0.4072, 0.5036], ["Al", 0.8227, 0.0796, 0.8635], ["O", 0.8271, 0.9505, 0.9362], ["O", 0.8415, 0.7502, 0.542], ["Al", 0.4462, 0.9205, 0.9258], ["O", 0.6245, 0.361, 0.5129], ["Ti", 0.0844, 0.9941, 0.5209], ["O", 0.0368, 0.3059, 0.0467], ["O", 0.7023, 0.7289, 0.9249], ["O", 0.6466, 0.8288, 0.2124], ["Ti", 0.7962, 0.6015, 0.9849], ["O", 0.3418, 0.1755, 0.19], ["Ti", 0.3294, 0.4053, 0.7456], ["O", 0.0596, 0.3768, 0.4531], ["Al", 0.325, 0.6587, 0.8879], ["O", 0.6733, 0.3782, 0.7485], ["Al", 0.2766, 0.8333, 0.5413], ["Al", 0.0652, 0.6733, 0.0011], ["O", 0.8505, 0.8532, 0.331], ["O", 0.4441, 0.3686, 0.6477], ["O", 0.2667, 0.6198, 0.285], ["N", 0.6509, 0.4791, 0.2607], ["Al", 0.7223, 0.8718, 0.8596], ["Al", 0.7946, 0.405, 0.2673], ["O", 0.7998, 0.6256, 0.1384], ["O", 0.5719, 0.0357, 0.3504], ["O", 0.9745, 0.076, 0.1411], ["O", 0.7449, 0.0134, 0.7411], ["O", 0.1724, 0.2264, 0.8439], ["O", 0.7198, 0.66, 0.3666], ["Al", 0.5915, 0.2027, 0.9755], ["Ti", 0.1429, 0.6684, 0.3933], ["O", 0.0564, 0.5959, 0.7042], ["N", 0.9973, 0.6296, 0.3774], ["O", 0.1046, 0.9532, 0.8858], ["Ti", 0.0481, 0.9512, 0.0352], ["Ti", 0.7181, 0.9329, 0.3152], ["O", 0.4213, 0.97, 0.1937], ["Al", 0.7631, 0.6677, 0.6384], ["Al", 0.4996, 0.8378, 0.1862], ["Al", 0.1989, 0.8452, 0.8341], ["N", 0.1763, 0.9833, 0.127], ["O", 0.8382, 0.5477, 0.698], ["O", 0.9278, 0.1798, 0.8505], ["O", 0.208, 0.3566, 0.6462], ["O", 0.3676, 0.7324, 0.4782], ["O", 0.786, 0.4541, 0.9327], ["O", 0.5093, 0.162, 0.8442], ["Al", 0.0377, 0.2699, 0.9023], ["Al", 0.3746, 0.0774, 0.5845], ["O", 0.6642, 0.5772, 0.5752], ["Al", 0.5646, 0.6935, 0.9617], ["Ti", 0.6575, 0.6381, 0.2191], ["O", 0.5615, 0.1172, 0.0891], ["O", 0.1426, 0.81, 0.4693], ["O", 0.4817, 0.5108, 0.4133], ["Ti", 0.8102, 0.9094, 0.6079], ["O", 0.0511, 0.0082, 0.3738], ["N", 0.2978, 0.5636, 0.7526], ["O", 0.11, 0.5601, 0.0926], ["O", 0.7246, 0.2002, 0.9005], ["O", 0.4152, 0.4605, 0.1557], ["O", 0.7566, 0.0458, 0.2246], ["O", 0.7725, 0.2833, 0.1743], ["O", 0.3216, 0.5787, 0.0185], ["Al", 0.0935, 0.0629, 0.2402], ["Al", 0.3129, 0.0433, 0.1121], ["Al", 0.3521, 0.1813, 0.8634], ["Al", 0.1728, 0.2115, 0.689], ["O", 0.3691, 0.3472, 0.89], ["O", 0.9536, 0.9531, 0.6024], ["O", 0.5606, 0.3492, 0.0343], ["O", 0.3175, 0.1517, 0.7097], ["N", 0.5147, 0.2716, 0.2971], ["O", 0.9435, 0.6208, 0.9216], ["O", 0.1977, 0.5624, 0.5103], ["Al", 0.6423, 0.5204, 0.4287], ["Al", 0.501, 0.1144, 0.23], ["O", 0.7487, 0.7986, 0.7224], ["O", 0.3455, 0.8207, 0.8682], ["Al", 0.058, 0.4222, 0.1383], ["Ti", 0.8097, 0.3242, 0.8194], ["Al", 0.9606, 0.4765, 0.3908], ["Ti", 0.7706, 0.4228, 0.589], ["Ti", 0.1903, 0.6357, 0.6647], ["Ti", 0.8541, 0.1584, 0.2201], ["O", 0.5909, 0.5833, 0.0594], ["O", 0.0212, 0.8051, 0.0692]]}, "run_times": ["r²SCAN and HSE06 on the channel's crystal in our DFT code (8 atoms): 8 s on 16 vCPUs (Intel Xeon).", "melt, quench and vibrations of the glass with PET-MAD, 6 runs (121 atoms): 2,040 to 2,513 s each on 4 vCPUs (AMD EPYC).", "r²SCAN relaxation of the glass in our DFT code, 6 runs (121 atoms): 172 to 491 s each on 16 vCPUs (AMD EPYC, Intel Xeon).", "levels of the glass in our DFT code, once with HSE06 and twice with dielectric-dependent PBE0, 6 runs (121 atoms): 249 to 931 s each on 16 vCPUs (AMD EPYC, Intel Xeon).", "melt and quench of the insulator on the channel with PET-MAD, 10 runs (290 atoms): 516 to 2,586 s each on 16 vCPUs (AMD EPYC, Intel Xeon).", "r²SCAN relaxation of the stack in our DFT code, 10 runs (386 atoms): 250 to 949 s each on 16 vCPUs (Intel Xeon)."]}